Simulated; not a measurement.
{"case": "La in place of Si at the interface of SiO₂ on Si(001), rough model", "method": "The results below are calculated by density functional theory, and not measured. Each follows the name of its functional. The learned potential PET-MAD relaxed 266 starting structures. From its lowest, undistorted sites, forms found in other regions and displacements of the best, r²SCAN in our DFT code (PAW, 500 eV, Gaussian smearing of 0.1 eV) relaxed 40 to 0.02 eV/Å on a shifted 3×3 k-mesh, and gave the listed sites' values on 6×6. The slab has a dipole correction. Its two ends are held, at the distance that PET-MAD's relaxation or else the clean cell gave, unless r²SCAN's stress across it was over 0.3 GPa and so reset that. HSE06, also in our DFT code, ran on the whole cell at r²SCAN's structures. Its value is its difference from r²SCAN on 3×3, added to r²SCAN's. Taking that on 2×2 instead moves the energies and shifts that are given by up to 0.03 eV. For the lower density, only each region's lowest site, and any undistorted rival of a distorted one, were relaxed again by r²SCAN in a wider cell, with spin where they had it and values on 3×3. The meshes leave a change of under about 0.03 eV between the densities unresolved. A site has spin only where a moment is given, but HSE06 also allows it on the others that have no wide gap. Nothing has spin–orbit coupling.", "check_against_measurements": "This method failed its check against measurements: at Si/SiO₂, r²SCAN missed six segregation energies from silicon's interior by 0.46 eV (root mean square), binding all five donors and acceptors 0.4 to 0.5 eV too weakly, and HSE06 did no better. Four energies that involve the oxide's interior put the dopant 2.5 to 4.6 eV too high there, and five potential steps missed measured changes in the band offset, mostly at unknown densities of dopant, by 1.06 eV, against 0.64 eV for guessing no change. No measurement tested the offsets themselves, which site is lowest, or any interface but SiO₂ on Si and on SiC.", "numerical_checks": "In 13 cases at insulators, r²SCAN single points in VASP came within 0.06 eV of our DFT code's for one segregation energy each and any shift, and a finer k-mesh moved those by up to 0.03 eV. A longer search found one lower site for that energy, of N by 0.18 eV, and a form of Se in Si that only a dense sheet can take.", "limits": "This is one ordered interface at 0 K, with one dopant atom in each cell. It has no steps, dislocations, vacancies, clusters or second phases, which can dominate a real sample, and nothing tests whether so much of the dopant would dissolve.", "interface": "Calculated figures here are r²SCAN's, unless another method is named. The slab has 30 Å of Si(001), at r²SCAN's lattice constant (a = 5.444 Å), under 14 Å of SiO₂. The oxide is one small network of SiO₄ tetrahedra, of about 2.2 g/cm³ on average, which stands in for the glass but repeats with the cell. The middle of its widest cage is about 3.2 Å from the nearest atom. No bond dangles, and hydrogen closes both outer faces. The cell has five Si atoms that bond both to O and to the semiconductor, with which they are counted. They lie over 3.6 Å of height, and of them one has one O neighbour, one has two O neighbours and three have three O neighbours. Three O atoms each bridge two of them. It is from 256 networks that were annealed by switching bonds under a model of springs. Of the denser ones with this bonding, the learned potential PET-MAD picked and annealed four of low energy, and r²SCAN's energies chose among those. It is metastable, as PET-MAD puts a network with another bonding at least 1 eV a cell lower. A real interface has many local structures, and this is only one. It was relaxed in r²SCAN with its top free, and its outer atoms at both ends are held from then on. Two dozen coolings of 3 ps with PET-MAD, which began at 700 to 1900 K, all returned to it.", "definitions": "The segregation energy is that of the cell with La on the lowest site found at the interface, less that with it on the lowest found in one side's interior, both in place of Si. It is negative where the dopant prefers the interface, which reaches from about 4.1 Å under the boundary to 3.4 Å over it. The boundary is the height at which Si, below, meets SiO₂. The energies in sites count from that lowest site at the interface. Every cell is neutral and has one dopant, so in an interior too the dopants form a sheet. Its carriers can pass to the other side, 1 to 2 nm away, so that reference isn't a bulk crystal's at a set Fermi level. The shift, or potential step, is the rise that the dopant gives to the bands of SiO₂ against those of Si, from the electrostatic potential at each side's deep atoms. La was also tried in place of O or as an interstitial, with DFT only where the potential put that near the lowest. Sites that replace different atoms are compared at the chemical potentials that the crystals Si and SiO₂ set, which is the oxygen-poor limit, with silica or germania in the quartz form.", "warnings": ["Some of these results are doubtful; see the notes after them."], "dopant_density_in_1e14_per_cm2": 1.69, "segregation_energy_eV": {"from the interior of Si": {"r2SCAN": null, "HSE06": null}, "from the interior of SiO₂": {"r2SCAN": null, "HSE06": null}}, "potential_step_eV": {"r2SCAN": -1.06, "HSE06": -1.13}, "lowest_site_at_the_interface": {"relaxed_in": "r2SCAN", "place": "the first atomic layer of Si", "sort": "in place of Si", "height_over_the_boundary_A": 0.5, "neighbours": "6 O at 2.19 to 3.10 Å", "replaces_atom": 3, "moved_off_that_site_A": 1.2, "largest_move_of_another_atom_A": 0.8, "moment_muB": {"r2SCAN": 1.0}}, "partition_energy_eV": {"inside SiO₂ less inside Si": {"r2SCAN": null, "HSE06": null}}, "at_a_lower_density_in_r2SCAN": {"dopant_density_in_1e14_per_cm2": 0.84, "segregation_energy_eV": {"from the interior of Si": -3.89, "from the interior of SiO₂": null}, "potential_step_eV": -0.68, "neighbours_at_the_interface": "6 O at 2.20 to 3.11 Å"}, "sites": [{"relaxed_in": "r2SCAN", "place": "the interior of Si", "sort": "in place of Si", "height_over_the_boundary_A": -14.1, "neighbours": "7 Si at 2.85 to 3.60 Å", "replaces_atom": 39, "moved_off_that_site_A": 0.9, "an_atom_beside_it_bonds_to_one_beside_its_copy_in_the_next_cell": true, "largest_move_of_another_atom_A": 0.9, "counts_as_the_interface": false, "energy_eV": {"r2SCAN": 2.84, "HSE06": 2.81}, "raises_the_upper_ends_levels_against_the_lowers_by_eV": {"r2SCAN": 0.35}}, {"relaxed_in": "r2SCAN", "place": "the sixth atomic layer of Si", "sort": "in place of Si", "height_over_the_boundary_A": -7.0, "neighbours": "7 Si at 2.82 to 3.51 Å", "replaces_atom": 21, "moved_off_that_site_A": 0.9, "an_atom_beside_it_bonds_to_one_beside_its_copy_in_the_next_cell": true, "largest_move_of_another_atom_A": 0.9, "counts_as_the_interface": false, "energy_eV": {"r2SCAN": 2.84}, "raises_the_upper_ends_levels_against_the_lowers_by_eV": {"r2SCAN": -0.54}}, {"relaxed_in": "r2SCAN", "place": "the third atomic layer of Si", "sort": "in place of Si", "height_over_the_boundary_A": -3.0, "neighbours": "1 O at 2.50 Å and 6 Si at 2.96 to 3.37 Å", "replaces_atom": 12, "moved_off_that_site_A": 1.0, "an_atom_beside_it_bonds_to_one_beside_its_copy_in_the_next_cell": true, "largest_move_of_another_atom_A": 1.5, "moment_muB": {"r2SCAN": 1.0}, "counts_as_the_interface": true, "energy_eV": {"r2SCAN": 2.45}, "potential_step_eV": {"r2SCAN": null}}, {"relaxed_in": "r2SCAN", "place": "the interface", "sort": "in place of Si", "height_over_the_boundary_A": -1.4, "neighbours": "4 O at 2.13 to 3.20 Å and 6 Si at 2.94 to 3.44 Å", "replaces_atom": 8, "moved_off_that_site_A": 2.1, "largest_move_of_another_atom_A": 0.9, "counts_as_the_interface": true, "energy_eV": {"r2SCAN": 0.6}, "potential_step_eV": {"r2SCAN": -0.98}}, {"relaxed_in": "r2SCAN", "place": "the first atomic layer of Si", "sort": "in place of Si", "height_over_the_boundary_A": 0.4, "neighbours": "5 O at 2.21 to 3.03 Å and 2 Si at 3.06 to 3.27 Å", "replaces_atom": 98, "moved_off_that_site_A": 0.7, "largest_move_of_another_atom_A": 1.2, "moment_muB": {"r2SCAN": 1.0}, "counts_as_the_interface": true, "energy_eV": {"r2SCAN": 0.15, "HSE06": 0.06}, "potential_step_eV": {"r2SCAN": -0.31, "HSE06": -0.34}}, {"relaxed_in": "r2SCAN", "place": "the first atomic layer of Si", "sort": "in place of Si", "height_over_the_boundary_A": 0.5, "neighbours": "5 O at 2.18 to 2.92 Å and 5 Si at 3.07 to 3.47 Å", "replaces_atom": 98, "moved_off_that_site_A": 0.9, "largest_move_of_another_atom_A": 0.8, "moment_muB": {"r2SCAN": 1.0}, "counts_as_the_interface": true, "energy_eV": {"r2SCAN": 0.16}, "potential_step_eV": {"r2SCAN": -0.66}}, {"relaxed_in": "r2SCAN", "place": "the first atomic layer of Si", "sort": "in place of Si", "height_over_the_boundary_A": 0.5, "neighbours": "6 O at 2.19 to 3.10 Å", "replaces_atom": 3, "moved_off_that_site_A": 1.2, "largest_move_of_another_atom_A": 0.8, "moment_muB": {"r2SCAN": 1.0}, "counts_as_the_interface": true, "energy_eV": {"r2SCAN": 0.0, "HSE06": 0.0}, "potential_step_eV": {"r2SCAN": -1.06, "HSE06": -1.13}}, {"relaxed_in": "r2SCAN", "place": "the interior of SiO₂", "sort": "in place of Si", "height_over_the_boundary_A": 6.5, "neighbours": "6 O at 2.23 to 3.02 Å", "replaces_atom": 111, "largest_move_of_another_atom_A": 1.2, "moment_muB": {"r2SCAN": 0.7}, "counts_as_the_interface": false, "energy_eV": {"r2SCAN": 3.8}, "raises_the_upper_ends_levels_against_the_lowers_by_eV": {"r2SCAN": 2.42}}, {"relaxed_in": "r2SCAN", "place": "the interior of SiO₂", "sort": "in place of O", "height_over_the_boundary_A": 9.6, "neighbours": "5 O at 2.63 to 3.10 Å and 2 Si at 2.78 to 2.88 Å", "replaces_atom": 147, "moved_off_that_site_A": 1.9, "largest_move_of_another_atom_A": 0.7, "moment_muB": {"r2SCAN": 0.8}, "counts_as_the_interface": false, "energy_eV": {"r2SCAN": 3.9}, "raises_the_upper_ends_levels_against_the_lowers_by_eV": {"r2SCAN": -1.7}}], "change_in_an_electrons_potential_energy": {"about": "In r²SCAN, with the dopant on that lowest site: the median over the other atoms in slices of 4 Å, against the deep atoms of Si.", "height_over_the_boundary_A": [-29, -26, -21, -17, -14, -11, -6, -2, 2, 6, 10, 13], "eV": [0.0, 0.0, 0.0, 0.0, 0.0, 0.0, 0.01, -0.01, -0.56, -1.06, -1.06, -1.06]}, "why_null": ["For r²SCAN's segregation energy from Si, HSE06's segregation energy from Si and a shift in sites: a site's form may exist only in a dense sheet, and no wider cell bore it out.", "For r²SCAN's segregation energy from SiO₂, HSE06's segregation energy from SiO₂, r²SCAN's partition energy, HSE06's partition energy and the lower density's energy from SiO₂: inside SiO₂ the dopant trades charge with Si, so that its energy there is largely that of charging the slab, and depends on its depth."], "structures": {"about": "Cartesian positions in Å, both relaxed in r²SCAN. The doped one has the lowest site at the interface, and began from PET-MAD's relaxed structure. Atoms count from 1.", "cell": [[7.6995, 0.0, 0.0], [0.0, 7.6995, 0.0], [0.0, 0.0, 58.3176]], "boundary_z": 37.05, "held_atoms": [81, 82, 83, 84, 85, 86, 87, 88, 89, 90, 91, 92, 93, 94, 95, 96, 109, 110, 112, 116, 117, 118, 119, 129, 134, 142, 144, 146, 157], "clean": ["Si 6.149 6.860 42.701", "Si 4.092 1.132 38.135", "Si 6.162 5.163 36.612", "Si 3.334 7.325 49.891", "Si 5.597 1.991 34.563", "Si 5.263 5.739 34.473", "Si 1.833 2.012 34.747", "Si 2.822 5.720 34.547", "Si 5.727 3.859 33.147", "Si 5.732 0.011 33.292", "Si 1.974 0.002 33.460", "Si 2.034 3.858 33.271", "Si 3.842 3.799 31.778", "Si 3.814 0.033 31.926", "Si 0.045 7.668 32.045", "Si 0.057 3.883 31.957", "Si 3.849 1.878 30.475", "Si 3.818 5.799 30.550", "Si 0.047 1.904 30.647", "Si 0.009 5.797 30.594", "Si 5.833 1.898 29.226", "Si 5.777 5.790 29.229", "Si 1.901 1.903 29.181", "Si 1.905 5.791 29.191", "Si 5.793 3.845 27.881", "Si 5.802 7.693 27.841", "Si 1.910 7.694 27.813", "Si 1.913 3.849 27.850", "Si 3.860 3.843 26.513", "Si 3.862 7.701 26.491", "Si 7.698 7.688 26.452", "Si 7.695 3.851 26.484", "Si 3.856 1.927 25.133", "Si 3.861 5.767 25.140", "Si 7.697 1.928 25.117", "Si 0.000 5.762 25.106", "Si 5.773 1.926 23.759", "Si 5.772 5.767 23.757", "Si 1.931 1.926 23.768", "Si 1.938 5.767 23.767", "Si 5.773 3.846 22.394", "Si 5.774 7.697 22.403", "Si 1.931 7.697 22.409", "Si 1.933 3.846 22.400", "Si 3.851 3.846 21.033", "Si 3.851 7.698 21.040", "Si 0.004 7.697 21.047", "Si 0.004 3.848 21.042", "Si 3.851 1.921 19.675", "Si 3.851 5.774 19.677", "Si 0.004 1.921 19.682", "Si 0.003 5.774 19.682", "Si 5.779 1.922 18.319", "Si 5.778 5.774 18.319", "Si 1.925 1.922 18.317", "Si 1.926 5.774 18.317", "Si 5.777 3.848 16.959", "Si 5.777 7.698 16.956", "Si 1.925 7.698 16.955", "Si 1.926 3.848 16.957", "Si 3.852 3.848 15.597", "Si 3.852 7.698 15.596", "Si 0.001 7.698 15.594", "Si 0.001 3.849 15.596", "Si 3.851 1.924 14.235", "Si 3.851 5.773 14.235", "Si 0.001 1.924 14.234", "Si 0.001 5.773 14.234", "Si 5.775 1.924 12.873", "Si 5.775 5.774 12.873", "Si 1.926 1.924 12.874", "Si 1.926 5.774 12.874", "Si 5.775 3.849 11.513", "Si 5.775 7.699 11.513", "Si 1.926 7.699 11.514", "Si 1.926 3.849 11.513", "Si 3.850 3.850 10.153", "Si 3.850 7.699 10.154", "Si 0.001 7.699 10.154", "Si 0.001 3.850 10.154", "Si 3.850 1.925 8.796", "Si 3.850 5.775 8.796", "Si 0.000 1.925 8.796", "Si 0.000 5.775 8.796", "Si 5.775 1.925 7.435", "Si 5.775 5.775 7.435", "Si 1.925 1.925 7.435", "Si 1.925 5.775 7.435", "H 5.775 0.771 6.500", "H 5.775 3.079 6.500", "H 5.775 6.929 6.500", "H 5.775 4.621 6.500", "H 1.925 3.079 6.500", "H 1.925 0.771 6.500", "H 1.925 4.621 6.500", "H 1.925 6.929 6.500", "Si 3.766 2.216 36.058", "Si 3.340 4.302 37.061", "Si 6.926 4.213 41.333", "Si 2.335 1.243 44.750", "Si 1.816 4.407 39.755", "Si 4.218 2.984 40.707", "Si 0.053 5.374 47.595", "Si 1.812 7.519 39.680", "Si 6.989 0.030 38.036", "Si 2.625 6.839 46.898", "Si 3.586 0.515 42.098", "Si 5.014 2.665 45.498", "Si 6.096 1.092 50.605", "Si 7.392 6.054 50.669", "Si 7.270 1.867 43.464", "Si 4.729 4.573 50.382", "Si 6.166 2.924 48.227", "Si 7.448 2.336 35.909", "Si 5.402 5.816 45.627", "H 2.227 0.059 50.742", "H 6.005 2.037 51.720", "H 0.841 5.575 51.435", "H 4.128 3.578 51.271", "O 7.110 0.464 42.672", "O 7.122 6.288 37.299", "O 4.747 7.099 41.891", "O 7.127 3.837 36.520", "O 4.017 6.370 46.234", "O 2.539 5.413 36.153", "O 2.925 7.490 48.341", "O 0.271 4.074 40.093", "O 3.469 2.308 45.194", "O 4.629 0.529 50.229", "O 2.953 0.335 43.561", "O 5.772 6.526 44.234", "O 4.810 4.898 37.526", "O 4.326 2.253 39.278", "O 7.079 7.593 51.063", "O 5.421 4.039 40.789", "O 7.002 5.681 42.003", "O 5.220 4.247 45.345", "O 2.773 3.683 40.831", "O 2.720 0.317 38.433", "O 5.402 0.180 38.307", "O 1.549 5.625 47.022", "O 6.104 5.133 51.039", "O 5.092 3.919 48.937", "O 7.682 6.012 49.077", "O 2.368 0.521 41.026", "O 3.662 5.763 50.172", "O 6.621 6.068 46.665", "O 4.331 1.952 41.946", "O 5.408 2.199 47.000", "O 0.238 0.073 39.360", "O 1.955 0.280 45.980", "O 6.022 1.935 44.482", "O 7.434 3.784 47.684", "O 2.292 3.975 38.267", "O 0.981 1.962 44.255", "O 2.066 5.969 39.906", "O 6.701 1.834 49.291", "O 7.509 1.254 37.124", "O 7.266 3.097 42.432"], "doped": ["Si 6.190 6.908 42.727", "Si 4.169 1.173 38.089", "La 6.771 4.926 37.510", "Si 3.334 7.325 49.889", "Si 5.562 1.922 34.487", "Si 5.043 5.679 34.206", "Si 1.897 1.794 34.605", "Si 2.660 5.589 34.386", "Si 5.668 3.767 33.042", "Si 5.638 -0.033 33.163", "Si 1.917 -0.144 33.271", "Si 1.965 3.693 33.155", "Si 3.779 3.708 31.663", "Si 3.749 -0.062 31.758", "Si -0.044 7.602 31.915", "Si -0.009 3.780 31.843", "Si 3.782 1.803 30.331", "Si 3.774 5.698 30.412", "Si -0.031 1.827 30.505", "Si -0.048 5.709 30.484", "Si 5.766 1.820 29.082", "Si 5.732 5.700 29.098", "Si 1.832 1.834 29.046", "Si 1.848 5.716 29.071", "Si 5.742 3.768 27.739", "Si 5.750 7.610 27.711", "Si 1.856 7.620 27.687", "Si 1.853 3.782 27.717", "Si 3.805 3.779 26.382", "Si 3.810 7.630 26.364", "Si 7.648 7.619 26.322", "Si 7.644 3.784 26.345", "Si 3.810 1.862 25.006", "Si 3.812 5.703 25.007", "Si 7.653 1.861 24.985", "Si -0.046 5.699 24.972", "Si 5.728 1.869 23.631", "Si 5.726 5.712 23.625", "Si 1.889 1.867 23.637", "Si 1.893 5.710 23.633", "Si 5.734 3.792 22.265", "Si 5.734 7.644 22.272", "Si 1.894 7.642 22.277", "Si 1.895 3.790 22.270", "Si 3.815 3.799 20.903", "Si 3.814 7.652 20.908", "Si -0.033 7.651 20.917", "Si -0.032 3.801 20.913", "Si 3.820 1.877 19.545", "Si 3.820 5.729 19.547", "Si -0.028 1.878 19.552", "Si -0.028 5.729 19.553", "Si 5.750 1.886 18.189", "Si 5.749 5.737 18.190", "Si 1.896 1.886 18.187", "Si 1.897 5.737 18.188", "Si 5.754 3.815 16.829", "Si 5.754 7.664 16.827", "Si 1.902 7.664 16.826", "Si 1.902 3.815 16.828", "Si 3.830 3.823 15.468", "Si 3.830 7.673 15.467", "Si -0.020 7.672 15.465", "Si -0.020 3.823 15.466", "Si 3.835 1.901 14.107", "Si 3.835 5.750 14.107", "Si -0.015 1.901 14.106", "Si -0.015 5.750 14.105", "Si 5.761 1.909 12.746", "Si 5.761 5.759 12.745", "Si 1.912 1.909 12.746", "Si 1.912 5.759 12.746", "Si 5.766 3.837 11.385", "Si 5.766 7.687 11.386", "Si 1.917 7.687 11.386", "Si 1.917 3.837 11.386", "Si 3.843 3.847 10.026", "Si 3.843 7.697 10.027", "Si -0.007 7.697 10.027", "Si -0.007 3.847 10.026", "Si 3.850 1.925 8.669", "Si 3.850 5.775 8.669", "Si 0.000 1.925 8.669", "Si 0.000 5.775 8.669", "Si 5.775 1.925 7.308", "Si 5.775 5.775 7.308", "Si 1.925 1.925 7.308", "Si 1.925 5.775 7.308", "H 5.775 0.771 6.373", "H 5.775 3.079 6.373", "H 5.775 6.929 6.373", "H 5.775 4.621 6.373", "H 1.925 3.079 6.373", "H 1.925 0.771 6.373", "H 1.925 4.621 6.373", "H 1.925 6.929 6.373", "Si 3.742 2.237 36.015", "Si 3.188 4.358 37.012", "Si 6.885 4.234 41.350", "Si 2.357 1.295 44.757", "Si 1.716 4.521 39.684", "Si 4.153 3.095 40.645", "Si 0.056 5.386 47.593", "Si 1.833 7.678 39.632", "Si 7.180 0.562 37.992", "Si 2.627 6.858 46.889", "Si 3.627 0.614 42.097", "Si 5.035 2.690 45.498", "Si 6.096 1.092 50.605", "Si 7.392 6.054 50.669", "Si 7.300 1.894 43.479", "Si 4.729 4.573 50.382", "Si 6.178 2.931 48.228", "Si 7.550 2.391 35.605", "Si 5.411 5.838 45.631", "H 2.227 0.059 50.742", "H 6.005 2.037 51.720", "H 0.841 5.575 51.435", "H 4.128 3.578 51.271", "O 7.202 0.470 42.722", "O 7.617 6.968 37.189", "O 4.824 7.235 41.903", "O 7.522 4.005 35.666", "O 4.015 6.372 46.230", "O 2.412 5.396 36.012", "O 2.927 7.496 48.339", "O 0.169 4.087 40.047", "O 3.481 2.360 45.222", "O 4.629 0.529 50.229", "O 2.996 0.417 43.563", "O 5.780 6.561 44.247", "O 4.498 4.945 37.707", "O 4.217 2.338 39.241", "O 7.079 7.593 51.063", "O 5.400 4.110 40.746", "O 6.993 5.693 42.025", "O 5.261 4.268 45.339", "O 2.755 3.905 40.742", "O 2.905 0.221 38.453", "O 5.584 0.393 38.338", "O 1.545 5.648 47.009", "O 6.104 5.133 51.039", "O 5.097 3.920 48.937", "O 7.682 6.012 49.077", "O 2.437 0.518 41.027", "O 3.662 5.763 50.172", "O 6.620 6.091 46.679", "O 4.258 2.103 41.923", "O 5.433 2.209 46.993", "O 0.398 0.677 39.359", "O 1.972 0.309 45.969", "O 6.027 1.950 44.469", "O 7.444 3.794 47.685", "O 1.975 4.070 38.158", "O 1.004 2.034 44.274", "O 1.649 6.102 39.813", "O 6.701 1.834 49.291", "O 7.368 1.990 37.227", "O 7.250 3.105 42.419"]}, "notes_on_the_results": {"warnings": ["On one or more of the main sites, an atom beside La bonds to one beside its copy in the next cell. A lone dopant may not be able to take that form, so any values at the lower density are the better guide."]}, "run_times": ["r²SCAN relaxation in our DFT code, 76 runs (159 to 318 atoms): 99 to 1,927 s each on 16 vCPUs (AMD EPYC, Intel Xeon).", "search of the dopant's sites with the learned potential PET-MAD (159 atoms): 765 s on 16 vCPUs (AMD EPYC).", "r²SCAN single point in our DFT code, 19 runs (2 to 318 atoms): 4 to 308 s each on 16 vCPUs (AMD EPYC).", "r²SCAN single point in our DFT code, 8 runs (159 to 318 atoms): 247 to 521 s each on 32 vCPUs (AMD EPYC).", "HSE06 single point in our DFT code, 4 runs (159 atoms): 96 to 313 s each on 16 vCPUs (AMD EPYC).", "HSE06 single point in our DFT code, 4 runs (159 atoms): 226 to 370 s each on 32 vCPUs (AMD EPYC).", "run in our DFT code that needed a larger machine (159 atoms): 360 s on 16 vCPUs (AMD EPYC).", "HSE06 single point in our DFT code, 3 runs (159 atoms): 1,496 to 10,402 s each on 60 vCPUs (AMD EPYC, Intel Xeon).", "r²SCAN relaxation in our DFT code (318 atoms): 655 s on 32 vCPUs (AMD EPYC).", "r²SCAN band edges of a bulk crystal in our DFT code, 2 runs (2 atoms): 4 to 5 s each on 16 vCPUs (AMD EPYC).", "HSE06 band edges of a bulk crystal in our DFT code (2 atoms): 6 s on 16 vCPUs (AMD EPYC)."]}